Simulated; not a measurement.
{"formula": "La2Np2O9", "space_group": "P-1", "property": "Bader charges", "method": {"name": "r²SCAN+U (U = 1 eV on Np), with Bader's analysis of the density", "program": "our DFT code", "known_error": "In our tests on over 100 crystals, our DFT code's and VASP's mean charges of an element differed by 0.01 e in the median, and by about 0.3 e at most, in perchlorates, where our DFT code's match a calculation with all the electrons."}, "notes": ["Sites are numbered by element in the order of the structure's list, and are given only where an element's atoms differ by 0.05 e or more.", "A Bader charge is not an oxidation state: in a salt it's usually smaller, and in an alloy it also counts how the atoms share the space.", "Our own script averages the atoms' charges, and gives any maximum of the density on a bond between two like atoms of a non-metal or metalloid to those atoms.", "The values leave out spin–orbit coupling.", "The remaining notes are on the crystal's structure and ground state.", "The ground state's moments on neptunium are the spins alone, without the orbital moments that spin–orbit coupling brings. The real moments on neptunium, and their order, may be quite different, or they may vanish.", "With spin–orbit coupling a gap in r²SCAN+U is usually too narrow, so it needn't be nearer the real one than the gap without.", "r²SCAN+U can choose the wrong magnetic order, or give one to a crystal that really has none."], "values": {"mean_charges_e": {"La": 2.24, "Np": 2.83, "O": -1.13}, "charges_of_unlike_sites_e": {"O1": -1.14, "O2": -1.21, "O3": -1.03, "O4": -1.12, "O5": -1.18, "O6": -1.21, "O7": -1.12, "O8": -1.15, "O9": -0.98}, "mean_basin_volumes_Å3": {"La": 18.8, "Np": 14.2, "O": 13.9}}, "structure": {"cell": {"a": 7.287, "b": 7.478, "c": 7.876, "alpha": 90.32, "beta": 116.38, "gamma": 94.6}, "sites": [["La", "2i", 0.1525, 0.3754, 0.2548], ["La", "2i", 0.1844, 0.1978, 0.7945], ["Np", "2i", 0.302, 0.7498, 0.7062], ["Np", "2i", 0.3197, 0.8343, 0.2184], ["O", "2i", 0.0029, 0.7867, 0.5521], ["O", "2i", 0.042, 0.6681, 0.0832], ["O", "2i", 0.1541, 0.003, 0.2385], ["O", "2i", 0.1801, 0.5244, 0.7646], ["O", "2i", 0.2666, 0.8973, 0.9285], ["O", "2i", 0.3205, 0.6524, 0.458], ["O", "2i", 0.3816, 0.0087, 0.6502], ["O", "2i", 0.3966, 0.2738, 0.1365], ["O", "2i", 0.4773, 0.6613, 0.1999]], "relaxed_in": "r²SCAN+U (U = 1 eV on Np)", "starting_structure": "a guess, made by putting other elements into another crystal's structure, and relaxing or resizing it with learned potentials"}, "ground_state": {"method": "r²SCAN+U", "program": "our DFT code", "energy_above_hull_meV_per_atom": 0, "magnetic_order": "ferrimagnetic"}, "run_times": {"this_property": ["Our DFT code, r²SCAN+U single point with Bader charges (26 atoms, 120 k-points, spin-polarised): 4.5 min on 16 vCPUs (Intel Xeon)."]}}